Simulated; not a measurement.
{"material": "TiAl on SiGe(110)", "family": "metallic compounds on silicon and germanium", "design": {"semiconductor": "SiGe", "face": "(110)", "contact": "TiAl"}, "name": "TiAl on SiGe(110)", "semiconductor": "SiGe", "semiconductor_face": "(110)", "contact": "TiAl", "contact_structure": "L1₀", "contact_space_group": "P4/mmm", "spin": "none, so any magnetic order is left out", "terminating_element": null, "segregated_element": null, "method": "Periodic cells of alternating semiconductor and contact, each with two interfaces and its own orientation of the contact, which takes the strain. The learned potential PET-MAD chose each cell's endings and arrangement. Our DFT code then relaxed all but the semiconductor's middle in r²SCAN (PAW, 480 eV). A barrier joins r²SCAN's Fermi level to the bulk's HSE06 band edges through the electrostatic potential in that middle, with spin–orbit coupling in the valence edge. It and the interface energy are means of the cell's two interfaces. The interface energy is against the bulk semiconductor and the strained contact, whose strain energy is the learned potential's, at the chemical potentials given, which are in the middle of any range that is left free, and against the pure element for any added atoms. That with no reservoir has each cell at the potentials that favour it least, of those that the two crystals allow. A relaxation has settled once its forces are under 0.12 eV/Å and the next step promises under 0.03 eV, or once they are under 0.35 eV/Å and two steps have gained under 0.03 eV.", "check_against_measurements": {"summary": "This method failed its comparison with measurements on such contacts. Against published barriers of 12 compound contacts on Si and Ge, half of them sputtered nitrides and most with one reading, it was 0.30 eV off (root mean square). The difference between two contacts was 0.36 eV off, which is worse than the 0.26 eV of predicting none, and had the right sign in only 7 of 18 pairs that differ by 0.2 eV or more. Three of the nitrides, including the worst miss, had an amorphous layer at the interface, which the calculation lacks, but it fails without them too. SiGe and interface energies are unchecked. So these values are this method's, and aren't known to be a real contact's.", "properties": {}}, "notes": ["every interface is clean and at 0 K; the search lets the outer 3 to 4 Å of each crystal mix, which for a reactive metal can take up most or all of the contact, as that may be only 11 Å thick", "the search is short and can miss the lowest arrangement, and the barriers have no image lowering or band bending", "the k-mesh is shifted to leave out the zone's centre, so states at a band's very edge aren't sampled; a negative barrier means that the Fermi level lies in the band, and its size is rough", "VASP supplied the band edges' small steps from the k-mesh to the true extrema, and the spin–orbit shift", "SiGe is an ordered crystal, which stands for the alloy with equal parts"], "electron_barrier_eV": 0.49, "hole_barrier_eV": 0.54, "hse06_band_gap_eV": 1.03, "interface_energy_J_per_m2": 0.25, "interface_energy_with_no_reservoir_J_per_m2": 0.79, "values_are": "means over the cells", "cells_without_a_result": 0, "barrier_standard_error_eV": 0.08, "barrier_standard_error_is": "from the 0.14 eV by which such a contact's cells usually scatter", "chemical_potentials_against_the_elements_eV": {"Si": 0.01, "Ge": 0.01, "Ti": -0.45, "Al": -0.45}, "cells": [{"contact_face": "(001)", "contact_strains_percent": [4.6, -1.4], "area_angstrom2": 65.2, "formula": "Al24Ge43Si42Ti35", "electron_barrier_eV": 0.42, "hole_barrier_eV": 0.61, "interface_energy_J_per_m2": 0.1, "rough_electron_barriers_at_the_semiconductors_upper_and_lower_faces_from_the_field_in_its_middle_eV": [0.52, 0.33], "k_mesh": [6, 2, 1], "largest_force_eV_per_angstrom": 0.077, "relaxation_settled": true, "thickest_mixed_layer_angstrom": 0.4, "contact_atoms": 59, "contact_atoms_over_3.6_angstrom_from_the_semiconductors": 40, "structure_from_the_learned_potential": {"lattice_angstrom": [[0.0, 5.545, 0.0], [-11.762, 0.0, 0.0], [4.887, 2.634, 41.713]], "species": ["Al", "Al", "Al", "Al", "Al", "Al", "Al", "Al", "Ti", "Ti", "Ti", "Ti", "Ti", "Ti", "Ti", "Ti", "Si", "Si", "Si", "Ge", "Ge", "Ge", "Ti", "Ti", "Si", "Si", "Si", "Ge", "Ge", "Ge", "Ge", "Si", "Si", "Si", "Ge", "Ge", "Ge", "Si", "Si", "Ge", "Si", "Ge", "Si", "Si", "Si", "Ge", "Ge", "Ge", "Si", "Si", "Si", "Ge", "Ge", "Ge", "Si", "Si", "Si", "Ge", "Ge", "Ge", "Si", "Si", "Si", "Ge", "Ge", "Ge", "Si", "Si", "Si", "Ge", "Ge", "Ge", "Si", "Si", "Si", "Ge", "Ge", "Ge", "Si", "Si", "Si", "Ge", "Ge", "Ge", "Si", "Si", "Ge", "Ge", "Ge", "Si", "Ge", "Ge", "Si", "Si", "Ge", "Si", "Ti", "Ge", "Ge", "Ge", "Ge", "Si", "Si", "Si", "Ti", "Ti", "Ti", "Ti", "Ti", "Ti", "Ti", "Ti", "Al", "Al", "Al", "Al", "Al", "Al", "Al", "Al", "Ti", "Ti", "Ti", "Ti", "Ti", "Ti", "Ti", "Ti", "Al", "Al", "Al", "Al", "Al", "Al", "Al", "Al", "Ti", "Ti", "Ti", "Ti", "Ti", "Ti", "Ti", "Ti"], "cartesian_positions_angstrom": [[-11.742, 4.811, -17.854], [-5.86, 4.811, -17.847], [-5.86, 2.038, -17.844], [-11.742, 2.04, -17.849], [-2.924, 4.812, -17.84], [-8.802, 4.812, -17.84], [-2.919, 2.039, -17.833], [-8.806, 2.04, -17.834], [-1.422, 0.638, -15.825], [-7.315, 0.656, -15.822], [-10.301, 0.636, -15.822], [-4.41, 0.656, -15.818], [-1.438, 3.44, -15.813], [-7.321, 3.423, -15.809], [-10.292, 3.439, -15.812], [-4.401, 3.422, -15.806], [0.012, 4.844, -14.106], [-8.63, 4.848, -14.104], [-3.091, 4.852, -14.1], [-2.731, 1.982, -14.044], [-8.991, 1.985, -14.044], [-5.868, 1.99, -14.016], [-5.863, 4.754, -13.711], [-11.742, 2.09, -13.655], [-9.715, 2.645, -11.806], [-2.023, 2.647, -11.805], [-5.868, 2.861, -11.791], [0.013, 4.098, -11.784], [-3.818, 4.265, -11.781], [-7.918, 4.264, -11.781], [-5.872, 1.428, -9.824], [0.008, 5.497, -9.82], [-7.833, 0.032, -9.802], [-3.912, 0.033, -9.802], [-1.944, 1.354, -9.793], [-9.8, 1.353, -9.793], [-7.832, 4.164, -7.851], [-1.955, 2.771, -7.848], [-9.798, 2.77, -7.848], [-3.918, 4.164, -7.852], [-5.876, 2.786, -7.842], [0.006, 4.144, -7.837], [0.002, 0.006, -5.884], [-7.84, 0.0, -5.883], [-3.917, -0.0, -5.883], [-1.959, 1.387, -5.884], [-9.795, 1.386, -5.883], [-5.877, 1.384, -5.887], [-9.802, 2.772, -3.921], [-5.881, 2.772, -3.921], [-1.96, 2.772, -3.921], [0.0, 4.158, -3.921], [-7.841, 4.158, -3.921], [-3.921, 4.158, -3.921], [-7.841, 0.0, -1.96], [-3.921, 0.0, -1.96], [0.0, 0.0, -1.96], [-9.802, 1.386, -1.96], [-5.881, 1.386, -1.96], [-1.96, 1.386, -1.96], [-5.881, 2.772, 0.0], [-1.96, 2.772, 0.0], [-9.802, 2.772, 0.0], [-7.841, 4.158, 0.0], [-3.921, 4.158, 0.0], [0.0, 4.158, 0.0], [-3.921, 0.0, 1.96], [0.0, 0.0, 1.96], [-7.841, 0.0, 1.96], [-5.881, 1.386, 1.96], [-1.96, 1.386, 1.96], [-9.802, 1.386, 1.96], [-1.96, 2.772, 3.921], [-9.802, 2.772, 3.921], [-5.881, 2.772, 3.921], [-3.921, 4.158, 3.921], [0.0, 4.158, 3.921], [-7.841, 4.158, 3.921], [0.007, -0.01, 5.896], [-7.856, -0.009, 5.896], [-3.925, 0.022, 5.866], [-1.956, 1.384, 5.881], [-9.804, 1.388, 5.891], [-5.89, 1.385, 5.882], [-1.965, 2.802, 7.821], [-5.888, 2.804, 7.822], [-11.75, 4.109, 7.843], [-7.864, 4.11, 7.843], [-3.924, 4.181, 7.82], [-9.808, 2.706, 7.904], [-5.941, 1.453, 9.769], [-1.914, 1.454, 9.77], [-3.93, 0.024, 9.801], [-0.094, 5.423, 9.834], [-9.808, 1.218, 9.834], [-7.763, 5.423, 9.835], [-3.919, 1.885, 11.716], [-9.801, 4.562, 11.961], [-6.968, 4.618, 11.992], [-0.872, 4.616, 11.996], [-3.929, 4.663, 12.028], [-9.804, 2.012, 12.092], [-1.176, 1.962, 12.113], [-6.664, 1.961, 12.116], [-8.339, 0.52, 13.823], [-11.26, 0.518, 13.824], [-2.457, 0.539, 13.843], [-5.38, 0.541, 13.847], [-2.482, 3.305, 13.864], [-8.306, 3.252, 13.874], [-5.359, 3.307, 13.871], [-11.292, 3.251, 13.876], [-0.979, 4.679, 15.865], [-6.857, 4.68, 15.866], [-9.798, 4.667, 15.871], [-9.798, 1.891, 15.875], [-0.986, 1.9, 15.881], [-3.916, 4.689, 15.88], [-6.851, 1.9, 15.882], [-3.916, 1.912, 15.888], [-5.387, 3.294, 17.878], [-2.446, 3.294, 17.879], [-11.27, 3.285, 17.868], [-8.327, 3.285, 17.869], [-5.388, 0.519, 17.878], [-2.445, 0.519, 17.879], [-11.269, 0.512, 17.874], [-8.328, 0.513, 17.875], [-6.859, 4.674, 19.872], [-3.916, 4.676, 19.874], [-0.974, 4.674, 19.874], [-9.798, 4.672, 19.87], [-6.858, 1.902, 19.873], [-3.915, 1.904, 19.874], [-0.974, 1.902, 19.874], [-9.798, 1.9, 19.871], [-5.385, 3.288, 21.869], [-2.446, 3.289, 21.874], [-11.265, 3.288, 21.872], [-8.329, 3.286, 21.87], [-5.385, 0.516, 21.869], [-2.446, 0.514, 21.873], [-11.266, 0.513, 21.871], [-8.329, 0.515, 21.869]]}, "structure_relaxed_in_r2scan": {"lattice_angstrom": [[0.0, 5.545, 0.0], [-11.762, 0.0, 0.0], [4.888, 2.637, 41.72]], "species": ["Al", "Al", "Al", "Al", "Al", "Al", "Al", "Al", "Ti", "Ti", "Ti", "Ti", "Ti", "Ti", "Ti", "Ti", "Si", "Si", "Si", "Ge", "Ge", "Ge", "Ti", "Ti", "Si", "Si", "Si", "Ge", "Ge", "Ge", "Ge", "Si", "Si", "Si", "Ge", "Ge", "Ge", "Si", "Si", "Ge", "Si", "Ge", "Si", "Si", "Si", "Ge", "Ge", "Ge", "Si", "Si", "Si", "Ge", "Ge", "Ge", "Si", "Si", "Si", "Ge", "Ge", "Ge", "Si", "Si", "Si", "Ge", "Ge", "Ge", "Si", "Si", "Si", "Ge", "Ge", "Ge", "Si", "Si", "Si", "Ge", "Ge", "Ge", "Si", "Si", "Si", "Ge", "Ge", "Ge", "Si", "Si", "Ge", "Ge", "Ge", "Si", "Ge", "Ge", "Si", "Si", "Ge", "Si", "Ti", "Ge", "Ge", "Ge", "Ge", "Si", "Si", "Si", "Ti", "Ti", "Ti", "Ti", "Ti", "Ti", "Ti", "Ti", "Al", "Al", "Al", "Al", "Al", "Al", "Al", "Al", "Ti", "Ti", "Ti", "Ti", "Ti", "Ti", "Ti", "Ti", "Al", "Al", "Al", "Al", "Al", "Al", "Al", "Al", "Ti", "Ti", "Ti", "Ti", "Ti", "Ti", "Ti", "Ti"], "cartesian_positions_angstrom": [[-11.748, 4.805, -17.866], [-5.864, 4.812, -17.864], [-5.864, 2.042, -17.863], [-11.747, 2.036, -17.86], [-2.912, 4.807, -17.849], [-8.819, 4.806, -17.851], [-2.928, 2.042, -17.847], [-8.803, 2.042, -17.848], [-1.431, 0.644, -15.822], [-7.322, 0.649, -15.84], [-10.301, 0.641, -15.824], [-4.408, 0.648, -15.84], [-1.427, 3.432, -15.8], [-7.311, 3.431, -15.809], [-10.309, 3.43, -15.797], [-4.42, 3.433, -15.811], [0.015, 4.868, -14.099], [-8.656, 4.831, -14.104], [-3.077, 4.831, -14.103], [-2.764, 1.982, -14.037], [-8.969, 1.983, -14.039], [-5.864, 1.964, -14.026], [-5.872, 4.698, -13.687], [-11.745, 2.162, -13.66], [-9.702, 2.649, -11.778], [-2.038, 2.652, -11.777], [-5.869, 2.842, -11.792], [0.012, 4.11, -11.802], [-3.801, 4.278, -11.778], [-7.939, 4.276, -11.779], [-5.873, 1.435, -9.817], [0.008, 5.49, -9.813], [-7.832, 0.035, -9.79], [-3.914, 0.035, -9.789], [-1.942, 1.352, -9.785], [-9.804, 1.352, -9.785], [-7.832, 4.163, -7.848], [-1.951, 2.767, -7.841], [-9.8, 2.766, -7.841], [-3.919, 4.163, -7.847], [-5.875, 2.786, -7.835], [0.006, 4.144, -7.834], [0.003, 0.004, -5.884], [-7.84, -0.004, -5.881], [-3.916, -0.003, -5.881], [-1.96, 1.387, -5.878], [-9.796, 1.387, -5.879], [-5.878, 1.381, -5.884], [-9.802, 2.772, -3.921], [-5.881, 2.772, -3.921], [-1.96, 2.772, -3.921], [0.0, 4.158, -3.921], [-7.841, 4.158, -3.921], [-3.921, 4.158, -3.921], [-7.841, 0.0, -1.96], [-3.921, 0.0, -1.96], [0.0, 0.0, -1.96], [-9.802, 1.386, -1.96], [-5.881, 1.386, -1.96], [-1.96, 1.386, -1.96], [-5.881, 2.772, 0.0], [-1.96, 2.772, 0.0], [-9.802, 2.772, 0.0], [-7.841, 4.158, 0.0], [-3.921, 4.158, 0.0], [0.0, 4.158, 0.0], [-3.921, 0.0, 1.96], [0.0, 0.0, 1.96], [-7.841, 0.0, 1.96], [-5.881, 1.386, 1.96], [-1.96, 1.386, 1.96], [-9.802, 1.386, 1.96], [-1.96, 2.772, 3.921], [-9.802, 2.772, 3.921], [-5.881, 2.772, 3.921], [-3.921, 4.158, 3.921], [0.0, 4.158, 3.921], [-7.841, 4.158, 3.921], [0.008, -0.001, 5.89], [-7.852, -0.001, 5.89], [-3.922, 0.024, 5.861], [-1.959, 1.388, 5.878], [-9.803, 1.392, 5.89], [-5.884, 1.388, 5.878], [-1.96, 2.806, 7.815], [-5.884, 2.808, 7.814], [-11.747, 4.119, 7.829], [-7.858, 4.12, 7.828], [-3.921, 4.187, 7.817], [-9.802, 2.725, 7.883], [-5.962, 1.452, 9.762], [-1.878, 1.45, 9.763], [-3.922, 0.019, 9.793], [-0.065, 5.412, 9.82], [-9.8, 1.231, 9.792], [-7.774, 5.413, 9.819], [-3.916, 1.829, 11.691], [-9.802, 4.524, 11.961], [-6.917, 4.64, 12.002], [-0.923, 4.642, 12.004], [-3.923, 4.635, 12.032], [-9.799, 1.958, 12.063], [-1.161, 1.946, 12.093], [-6.679, 1.946, 12.092], [-8.329, 0.506, 13.844], [-11.27, 0.506, 13.846], [-2.479, 0.555, 13.85], [-5.361, 0.557, 13.85], [-2.477, 3.306, 13.872], [-8.298, 3.233, 13.864], [-5.364, 3.306, 13.874], [-11.3, 3.233, 13.865], [-0.992, 4.676, 15.863], [-6.847, 4.676, 15.866], [-9.801, 4.656, 15.855], [-9.799, 1.88, 15.873], [-0.985, 1.9, 15.886], [-3.917, 4.695, 15.892], [-6.854, 1.9, 15.885], [-3.919, 1.918, 15.897], [-5.388, 3.295, 17.871], [-2.447, 3.297, 17.872], [-11.269, 3.285, 17.846], [-8.331, 3.282, 17.845], [-5.391, 0.523, 17.875], [-2.444, 0.522, 17.876], [-11.271, 0.509, 17.847], [-8.329, 0.508, 17.846], [-6.867, 4.672, 19.87], [-3.919, 4.676, 19.876], [-0.97, 4.676, 19.874], [-9.797, 4.671, 19.865], [-6.866, 1.9, 19.868], [-3.914, 1.907, 19.875], [-0.969, 1.905, 19.871], [-9.804, 1.9, 19.865], [-5.389, 3.287, 21.878], [-2.45, 3.292, 21.886], [-11.262, 3.291, 21.887], [-8.332, 3.285, 21.879], [-5.39, 0.512, 21.872], [-2.45, 0.519, 21.879], [-11.263, 0.518, 21.882], [-8.333, 0.511, 21.878]]}}, {"contact_face": "(001)", "contact_strains_percent": [-0.4, -1.4], "area_angstrom2": 108.7, "formula": "Al42Ge65Si66Ti59", "electron_barrier_eV": 0.56, "hole_barrier_eV": 0.48, "interface_energy_J_per_m2": 0.38, "rough_electron_barriers_at_the_semiconductors_upper_and_lower_faces_from_the_field_in_its_middle_eV": [0.47, 0.65], "k_mesh": [6, 2, 1], "largest_force_eV_per_angstrom": 0.079, "relaxation_settled": true, "thickest_mixed_layer_angstrom": 0.5, "contact_atoms": 101, "contact_atoms_over_3.6_angstrom_from_the_semiconductors": 70, "structure_from_the_learned_potential": {"lattice_angstrom": [[0.0, 5.545, 0.0], [-19.603, 0.0, 0.0], [-3.182, 0.032, 40.058]], "species": ["Al", "Al", "Al", "Al", "Al", "Al", "Al", "Al", "Al", "Al", "Al", "Al", "Al", "Al", "Ti", "Ti", "Ti", "Ti", "Ti", "Ti", "Ti", "Ti", "Ti", "Ti", "Ti", "Ti", "Ti", "Ti", "Si", "Si", "Si", "Si", "Si", "Si", "Ge", "Ge", "Ge", "Ge", "Ge", "Ti", "Si", "Si", "Ge", "Ge", "Ge", "Si", "Ge", "Si", "Si", "Ge", "Si", "Ge", "Si", "Si", "Si", "Ge", "Ge", "Si", "Ge", "Ge", "Si", "Si", "Si", "Si", "Si", "Ge", "Ge", "Ge", "Ge", "Ge", "Si", "Si", "Si", "Si", "Si", "Ge", "Ge", "Ge", "Ge", "Ge", "Si", "Si", "Si", "Si", "Si", "Ge", "Ge", "Ge", "Ge", "Ge", "Si", "Si", "Si", "Si", "Si", "Ge", "Ge", "Ge", "Ge", "Ge", "Si", "Si", "Si", "Si", "Si", "Ge", "Ge", "Ge", "Ge", "Ge", "Si", "Si", "Si", "Si", "Si", "Ge", "Ge", "Ge", "Ge", "Ge", "Si", "Si", "Si", "Si", "Si", "Ge", "Ge", "Ge", "Ge", "Ge", "Ge", "Ge", "Si", "Ge", "Ge", "Si", "Si", "Si", "Ge", "Si", "Ge", "Si", "Si", "Ge", "Si", "Si", "Ge", "Ge", "Ge", "Si", "Ti", "Ti", "Ge", "Ge", "Ge", "Ge", "Si", "Si", "Si", "Si", "Ge", "Si", "Ti", "Ti", "Ti", "Ti", "Ti", "Ti", "Ti", "Ti", "Ti", "Ti", "Ti", "Ti", "Ti", "Ti", "Al", "Al", "Al", "Al", "Al", "Al", "Al", "Al", "Al", "Al", "Al", "Al", "Al", "Al", "Ti", "Ti", "Ti", "Ti", "Ti", "Ti", "Ti", "Ti", "Ti", "Ti", "Ti", "Ti", "Ti", "Ti", "Al", "Al", "Al", "Al", "Al", "Al", "Al", "Al", "Al", "Al", "Al", "Al", "Al", "Al", "Ti", "Ti", "Ti", "Ti", "Ti", "Ti", "Ti", "Ti", "Ti", "Ti", "Ti", "Ti", "Ti", "Ti"], "cartesian_positions_angstrom": [[-14.305, 1.981, -15.928], [-17.117, 4.762, -15.923], [-14.306, 4.761, -15.917], [-17.118, 1.984, -15.921], [-3.111, 2.0, -15.908], [-3.114, 4.77, -15.904], [-11.518, 1.989, -15.894], [-0.311, 4.772, -15.905], [-5.92, 1.992, -15.882], [-11.518, 4.765, -15.887], [-8.722, 1.99, -15.869], [-0.312, 1.997, -15.892], [-8.718, 4.762, -15.851], [-5.921, 4.763, -15.858], [-15.706, 3.353, -13.892], [-4.488, 0.61, -13.846], [-4.498, 3.371, -13.834], [-15.729, 0.598, -13.844], [-18.532, 3.371, -13.856], [-1.719, 0.627, -13.853], [-1.706, 3.393, -13.843], [-12.926, 3.367, -13.824], [-18.516, 0.608, -13.837], [-10.154, 3.376, -13.798], [-12.951, 0.607, -13.799], [-10.146, 0.618, -13.784], [-7.277, 3.348, -13.78], [-7.288, 0.618, -13.789], [-14.267, 2.053, -12.078], [-17.187, 2.07, -12.085], [-5.788, 2.041, -12.057], [-8.864, 2.026, -12.048], [-3.019, 2.047, -12.04], [-14.441, 4.71, -12.039], [-0.363, 4.681, -12.002], [-8.528, 4.706, -11.98], [-11.558, 4.731, -11.954], [-3.227, 4.723, -11.974], [-17.095, 4.67, -11.945], [-11.57, 1.966, -11.643], [-15.624, 5.365, -9.92], [-0.071, 0.138, -9.882], [-5.879, 1.176, -9.838], [-17.561, 1.358, -9.819], [-2.098, 1.481, -9.788], [-7.923, 5.435, -9.78], [-13.762, 1.419, -9.756], [-11.713, 0.069, -9.743], [-3.851, 5.417, -9.752], [-9.685, 1.491, -9.705], [-5.878, 2.656, -7.899], [-0.013, 4.22, -7.926], [-17.657, 2.8, -7.899], [-13.717, 2.807, -7.828], [-1.953, 2.808, -7.831], [-15.683, 4.139, -7.866], [-11.745, 4.182, -7.802], [-9.781, 2.817, -7.765], [-7.797, 4.099, -7.813], [-3.945, 4.074, -7.803], [-11.768, 0.027, -5.856], [-7.819, -0.015, -5.881], [-3.922, -0.013, -5.888], [0.013, -0.008, -5.902], [-15.697, 0.01, -5.909], [-13.729, 1.397, -5.881], [-9.788, 1.37, -5.861], [-5.873, 1.374, -5.874], [-1.946, 1.376, -5.893], [-17.651, 1.415, -5.91], [-9.802, 2.772, -3.921], [-5.881, 2.772, -3.921], [-1.96, 2.772, -3.921], [-17.643, 2.772, -3.921], [-13.722, 2.772, -3.921], [-11.762, 4.158, -3.921], [-7.841, 4.158, -3.921], [-3.921, 4.158, -3.921], [0.0, 4.158, -3.921], [-15.682, 4.158, -3.921], [-7.841, 0.0, -1.96], [-3.921, 0.0, -1.96], [0.0, 0.0, -1.96], [-15.682, 0.0, -1.96], [-11.762, 0.0, -1.96], [-9.802, 1.386, -1.96], [-5.881, 1.386, -1.96], [-1.96, 1.386, -1.96], [-17.643, 1.386, -1.96], [-13.722, 1.386, -1.96], [-5.881, 2.772, 0.0], [-1.96, 2.772, 0.0], [-17.643, 2.772, 0.0], [-13.722, 2.772, 0.0], [-9.802, 2.772, 0.0], [-7.841, 4.158, 0.0], [-3.921, 4.158, 0.0], [0.0, 4.158, 0.0], [-15.682, 4.158, 0.0], [-11.762, 4.158, 0.0], [-3.921, 0.0, 1.96], [0.0, 0.0, 1.96], [-15.682, 0.0, 1.96], [-11.762, 0.0, 1.96], [-7.841, 0.0, 1.96], [-5.881, 1.386, 1.96], [-1.96, 1.386, 1.96], [-17.643, 1.386, 1.96], [-13.722, 1.386, 1.96], [-9.802, 1.386, 1.96], [-1.96, 2.772, 3.921], [-17.643, 2.772, 3.921], [-13.722, 2.772, 3.921], [-9.802, 2.772, 3.921], [-5.881, 2.772, 3.921], [-3.921, 4.158, 3.921], [0.0, 4.158, 3.921], [-15.682, 4.158, 3.921], [-11.762, 4.158, 3.921], [-7.841, 4.158, 3.921], [0.0, -0.02, 5.899], [-15.704, -0.008, 5.883], [-11.765, 0.029, 5.852], [-7.832, 0.02, 5.873], [-3.926, -0.022, 5.914], [-1.97, 1.374, 5.903], [-17.65, 1.377, 5.883], [-13.734, 1.381, 5.867], [-9.804, 1.394, 5.872], [-5.862, 1.397, 5.902], [-19.581, 4.067, 7.824], [-7.858, 4.14, 7.8], [-13.736, 2.832, 7.773], [-15.716, 4.114, 7.821], [-11.775, 4.203, 7.807], [-9.822, 2.812, 7.806], [-1.969, 2.78, 7.865], [-5.878, 2.789, 7.883], [-3.903, 4.202, 7.948], [-17.634, 2.666, 7.909], [-13.811, 1.511, 9.718], [-0.043, 5.423, 9.77], [-11.801, 0.091, 9.757], [-9.77, 1.483, 9.769], [-7.978, 5.424, 9.804], [-15.574, 5.452, 9.793], [-5.959, 1.395, 9.843], [-1.815, 1.473, 9.851], [-17.618, 1.192, 9.852], [-3.86, 0.101, 9.932], [-6.116, 4.83, 11.663], [-11.882, 2.001, 11.663], [-11.982, 4.759, 11.967], [-0.551, 4.715, 12.001], [-14.9, 4.723, 11.984], [-8.836, 4.76, 12.028], [-0.838, 2.064, 12.083], [-14.589, 2.047, 12.074], [-17.658, 2.059, 12.076], [-9.152, 2.082, 12.09], [-3.512, 4.75, 12.139], [-6.217, 2.061, 12.163], [-10.498, 0.656, 13.786], [-10.5, 3.419, 13.799], [-16.147, 3.37, 13.806], [-16.141, 0.641, 13.813], [-13.302, 0.647, 13.821], [-13.287, 3.394, 13.837], [-18.94, 0.628, 13.871], [-18.922, 3.389, 13.874], [-4.888, 3.432, 13.897], [-7.655, 0.664, 13.874], [-7.636, 3.421, 13.882], [-2.082, 0.65, 13.914], [-2.091, 3.415, 13.914], [-4.895, 0.643, 13.923], [-17.495, 4.785, 15.894], [-14.705, 4.787, 15.881], [-11.892, 4.799, 15.898], [-9.105, 4.807, 15.912], [-14.704, 2.015, 15.901], [-11.89, 2.026, 15.906], [-3.499, 2.033, 15.944], [-9.106, 2.035, 15.921], [-17.498, 2.013, 15.917], [-0.691, 4.793, 15.954], [-3.492, 4.803, 15.966], [-0.695, 2.022, 15.958], [-6.3, 2.038, 15.966], [-6.3, 4.807, 15.971], [-2.094, 0.64, 18.0], [-18.885, 0.63, 17.984], [-16.087, 0.627, 17.964], [-13.295, 0.633, 17.963], [-10.505, 0.641, 17.981], [-7.715, 0.647, 17.999], [-4.903, 0.647, 18.005], [-2.094, 3.412, 17.999], [-18.885, 3.404, 17.984], [-16.087, 3.402, 17.966], [-13.296, 3.409, 17.962], [-10.505, 3.416, 17.98], [-7.714, 3.418, 17.999], [-4.902, 3.417, 18.011], [-3.498, 2.028, 20.051], [-0.687, 2.022, 20.041], [-17.483, 2.018, 20.033], [-14.686, 2.02, 20.034], [-11.902, 2.024, 20.044], [-9.113, 2.028, 20.057], [-6.31, 2.03, 20.056], [-3.498, 4.802, 20.051], [-0.687, 4.794, 20.042], [-17.484, 4.79, 20.032], [-14.686, 4.792, 20.034], [-11.901, 4.796, 20.044], [-9.112, 4.801, 20.057], [-6.31, 4.804, 20.056], [-2.093, 0.639, 22.097], [-18.888, 0.632, 22.085], [-16.086, 0.631, 22.091], [-13.295, 0.634, 22.112], [-10.508, 0.636, 22.127], [-7.71, 0.641, 22.118], [-4.899, 0.645, 22.107], [-2.094, 3.41, 22.098], [-18.888, 3.403, 22.091], [-16.084, 3.406, 22.092], [-13.293, 3.41, 22.114], [-10.508, 3.411, 22.126], [-7.71, 3.415, 22.116], [-4.9, 3.417, 22.104]]}, "structure_relaxed_in_r2scan": {"lattice_angstrom": [[0.0, 5.545, 0.0], [-19.603, 0.0, 0.0], [-3.178, 0.042, 40.002]], "species": ["Al", "Al", "Al", "Al", "Al", "Al", "Al", "Al", "Al", "Al", "Al", "Al", "Al", "Al", "Ti", "Ti", "Ti", "Ti", "Ti", "Ti", "Ti", "Ti", "Ti", "Ti", "Ti", "Ti", "Ti", "Ti", "Si", "Si", "Si", "Si", "Si", "Si", "Ge", "Ge", "Ge", "Ge", "Ge", "Ti", "Si", "Si", "Ge", "Ge", "Ge", "Si", "Ge", "Si", "Si", "Ge", "Si", "Ge", "Si", "Si", "Si", "Ge", "Ge", "Si", "Ge", "Ge", "Si", "Si", "Si", "Si", "Si", "Ge", "Ge", "Ge", "Ge", "Ge", "Si", "Si", "Si", "Si", "Si", "Ge", "Ge", "Ge", "Ge", "Ge", "Si", "Si", "Si", "Si", "Si", "Ge", "Ge", "Ge", "Ge", "Ge", "Si", "Si", "Si", "Si", "Si", "Ge", "Ge", "Ge", "Ge", "Ge", "Si", "Si", "Si", "Si", "Si", "Ge", "Ge", "Ge", "Ge", "Ge", "Si", "Si", "Si", "Si", "Si", "Ge", "Ge", "Ge", "Ge", "Ge", "Si", "Si", "Si", "Si", "Si", "Ge", "Ge", "Ge", "Ge", "Ge", "Ge", "Ge", "Si", "Ge", "Ge", "Si", "Si", "Si", "Ge", "Si", "Ge", "Si", "Si", "Ge", "Si", "Si", "Ge", "Ge", "Ge", "Si", "Ti", "Ti", "Ge", "Ge", "Ge", "Ge", "Si", "Si", "Si", "Si", "Ge", "Si", "Ti", "Ti", "Ti", "Ti", "Ti", "Ti", "Ti", "Ti", "Ti", "Ti", "Ti", "Ti", "Ti", "Ti", "Al", "Al", "Al", "Al", "Al", "Al", "Al", "Al", "Al", "Al", "Al", "Al", "Al", "Al", "Ti", "Ti", "Ti", "Ti", "Ti", "Ti", "Ti", "Ti", "Ti", "Ti", "Ti", "Ti", "Ti", "Ti", "Al", "Al", "Al", "Al", "Al", "Al", "Al", "Al", "Al", "Al", "Al", "Al", "Al", "Al", "Ti", "Ti", "Ti", "Ti", "Ti", "Ti", "Ti", "Ti", "Ti", "Ti", "Ti", "Ti", "Ti", "Ti"], "cartesian_positions_angstrom": [[-14.309, 1.964, -15.934], [-17.119, 4.752, -15.925], [-14.298, 4.742, -15.922], [-17.114, 1.972, -15.921], [-3.113, 1.998, -15.896], [-3.12, 4.77, -15.894], [-11.525, 1.978, -15.9], [-0.31, 4.774, -15.894], [-5.936, 1.981, -15.876], [-11.523, 4.759, -15.899], [-8.729, 1.978, -15.881], [-0.317, 2.001, -15.884], [-8.735, 4.756, -15.856], [-5.935, 4.751, -15.854], [-15.698, 3.33, -13.91], [-4.504, 0.597, -13.859], [-4.519, 3.369, -13.85], [-15.722, 0.578, -13.88], [-18.533, 3.369, -13.881], [-1.715, 0.643, -13.857], [-1.695, 3.408, -13.849], [-12.928, 3.345, -13.834], [-18.511, 0.613, -13.843], [-10.16, 3.362, -13.825], [-12.957, 0.595, -13.795], [-10.167, 0.626, -13.788], [-7.288, 3.325, -13.775], [-7.303, 0.604, -13.782], [-14.301, 2.047, -12.051], [-17.158, 2.054, -12.053], [-5.769, 2.029, -12.044], [-8.85, 2.026, -12.02], [-3.047, 2.047, -12.008], [-14.43, 4.678, -12.023], [-0.377, 4.696, -12.01], [-8.557, 4.685, -11.956], [-11.518, 4.687, -11.961], [-3.239, 4.702, -11.939], [-17.069, 4.644, -12.0], [-11.581, 1.896, -11.634], [-15.599, 5.362, -9.907], [-0.06, 0.139, -9.872], [-5.876, 1.182, -9.825], [-17.535, 1.349, -9.788], [-2.09, 1.484, -9.777], [-7.93, 5.444, -9.75], [-13.762, 1.434, -9.74], [-11.712, 0.053, -9.742], [-3.847, 5.429, -9.71], [-9.68, 1.506, -9.707], [-5.879, 2.656, -7.882], [-0.014, 4.232, -7.915], [-17.653, 2.814, -7.886], [-13.712, 2.818, -7.809], [-1.949, 2.814, -7.817], [-15.676, 4.152, -7.85], [-11.745, 4.194, -7.789], [-9.787, 2.824, -7.755], [-7.798, 4.098, -7.8], [-3.947, 4.07, -7.786], [-11.764, 0.034, -5.847], [-7.817, -0.011, -5.875], [-3.924, -0.01, -5.883], [0.012, -0.001, -5.896], [-15.694, 0.021, -5.903], [-13.723, 1.398, -5.875], [-9.79, 1.372, -5.858], [-5.874, 1.371, -5.868], [-1.945, 1.376, -5.89], [-17.656, 1.42, -5.909], [-9.802, 2.772, -3.921], [-5.881, 2.772, -3.921], [-1.96, 2.772, -3.921], [-17.643, 2.772, -3.921], [-13.722, 2.772, -3.921], [-11.762, 4.158, -3.921], [-7.841, 4.158, -3.921], [-3.921, 4.158, -3.921], [0.0, 4.158, -3.921], [-15.682, 4.158, -3.921], [-7.841, 0.0, -1.96], [-3.921, 0.0, -1.96], [0.0, 0.0, -1.96], [-15.682, 0.0, -1.96], [-11.762, 0.0, -1.96], [-9.802, 1.386, -1.96], [-5.881, 1.386, -1.96], [-1.96, 1.386, -1.96], [-17.643, 1.386, -1.96], [-13.722, 1.386, -1.96], [-5.881, 2.772, 0.0], [-1.96, 2.772, 0.0], [-17.643, 2.772, 0.0], [-13.722, 2.772, 0.0], [-9.802, 2.772, 0.0], [-7.841, 4.158, 0.0], [-3.921, 4.158, 0.0], [0.0, 4.158, 0.0], [-15.682, 4.158, 0.0], [-11.762, 4.158, 0.0], [-3.921, 0.0, 1.96], [0.0, 0.0, 1.96], [-15.682, 0.0, 1.96], [-11.762, 0.0, 1.96], [-7.841, 0.0, 1.96], [-5.881, 1.386, 1.96], [-1.96, 1.386, 1.96], [-17.643, 1.386, 1.96], [-13.722, 1.386, 1.96], [-9.802, 1.386, 1.96], [-1.96, 2.772, 3.921], [-17.643, 2.772, 3.921], [-13.722, 2.772, 3.921], [-9.802, 2.772, 3.921], [-5.881, 2.772, 3.921], [-3.921, 4.158, 3.921], [0.0, 4.158, 3.921], [-15.682, 4.158, 3.921], [-11.762, 4.158, 3.921], [-7.841, 4.158, 3.921], [0.008, -0.022, 5.896], [-15.702, -0.008, 5.882], [-11.763, 0.033, 5.849], [-7.828, 0.022, 5.874], [-3.924, -0.022, 5.906], [-1.97, 1.37, 5.902], [-17.647, 1.375, 5.878], [-13.731, 1.383, 5.866], [-9.805, 1.395, 5.872], [-5.859, 1.396, 5.899], [-19.573, 4.063, 7.814], [-7.846, 4.139, 7.8], [-13.728, 2.835, 7.77], [-15.715, 4.115, 7.819], [-11.773, 4.217, 7.806], [-9.818, 2.824, 7.797], [-1.962, 2.782, 7.852], [-5.871, 2.78, 7.878], [-3.899, 4.201, 7.934], [-17.628, 2.66, 7.897], [-13.818, 1.528, 9.728], [-0.049, 5.43, 9.738], [-11.795, 0.084, 9.763], [-9.751, 1.506, 9.774], [-7.993, 5.428, 9.789], [-15.566, 5.457, 9.779], [-5.956, 1.398, 9.861], [-1.822, 1.477, 9.845], [-17.623, 1.201, 9.853], [-3.853, 0.083, 9.911], [-6.101, 4.914, 11.702], [-11.893, 1.928, 11.662], [-11.948, 4.722, 11.981], [-0.54, 4.711, 11.988], [-14.89, 4.71, 11.987], [-8.879, 4.767, 12.028], [-0.821, 2.056, 12.073], [-14.604, 2.051, 12.053], [-17.692, 2.05, 12.078], [-9.142, 2.072, 12.104], [-3.502, 4.725, 12.124], [-6.219, 2.103, 12.161], [-10.488, 0.656, 13.825], [-10.482, 3.42, 13.852], [-16.155, 3.346, 13.807], [-16.144, 0.629, 13.816], [-13.276, 0.652, 13.812], [-13.271, 3.386, 13.853], [-18.938, 0.612, 13.908], [-18.914, 3.386, 13.902], [-4.89, 3.447, 13.912], [-7.641, 0.662, 13.879], [-7.654, 3.435, 13.894], [-2.096, 0.666, 13.931], [-2.106, 3.426, 13.934], [-4.894, 0.654, 13.928], [-17.491, 4.773, 15.901], [-14.69, 4.785, 15.886], [-11.893, 4.805, 15.922], [-9.103, 4.813, 15.941], [-14.697, 2.008, 15.915], [-11.892, 2.025, 15.921], [-3.504, 2.044, 15.95], [-9.089, 2.037, 15.942], [-17.49, 2.003, 15.925], [-0.698, 4.793, 15.958], [-3.503, 4.813, 15.978], [-0.705, 2.022, 15.961], [-6.305, 2.044, 15.98], [-6.3, 4.814, 15.986], [-2.098, 0.647, 17.978], [-18.891, 0.622, 17.954], [-16.092, 0.618, 17.943], [-13.295, 0.634, 17.971], [-10.503, 0.646, 17.97], [-7.71, 0.652, 18.0], [-4.901, 0.657, 17.985], [-2.096, 3.416, 17.972], [-18.89, 3.401, 17.955], [-16.09, 3.398, 17.952], [-13.296, 3.409, 17.955], [-10.503, 3.42, 17.974], [-7.707, 3.424, 17.996], [-4.901, 3.426, 17.997], [-3.496, 2.037, 20.036], [-0.689, 2.024, 20.019], [-17.491, 2.013, 20.008], [-14.69, 2.018, 20.006], [-11.9, 2.027, 20.029], [-9.11, 2.032, 20.041], [-6.304, 2.039, 20.049], [-3.497, 4.808, 20.036], [-0.692, 4.792, 20.023], [-17.491, 4.785, 20.01], [-14.691, 4.788, 20.009], [-11.9, 4.796, 20.026], [-9.108, 4.804, 20.039], [-6.303, 4.811, 20.047], [-2.096, 0.645, 22.084], [-18.892, 0.625, 22.061], [-16.088, 0.627, 22.055], [-13.297, 0.637, 22.064], [-10.506, 0.636, 22.105], [-7.71, 0.644, 22.103], [-4.896, 0.66, 22.102], [-2.096, 3.416, 22.095], [-18.889, 3.4, 22.067], [-16.084, 3.402, 22.051], [-13.295, 3.411, 22.077], [-10.508, 3.413, 22.095], [-7.71, 3.422, 22.103], [-4.901, 3.425, 22.093]]}}, {"contact_face": "(110)", "contact_strains_percent": [-1.4, -3.5], "area_angstrom2": 43.5, "formula": "Al16Ge26Si24Ti21", "electron_barrier_eV": 0.49, "hole_barrier_eV": 0.54, "interface_energy_J_per_m2": 0.26, "rough_electron_barriers_at_the_semiconductors_upper_and_lower_faces_from_the_field_in_its_middle_eV": [0.55, 0.44], "k_mesh": [4, 4, 1], "largest_force_eV_per_angstrom": 0.122, "relaxation_settled": true, "thickest_mixed_layer_angstrom": 1.4, "contact_atoms": 37, "contact_atoms_over_3.6_angstrom_from_the_semiconductors": 20, "structure_from_the_learned_potential": {"lattice_angstrom": [[3.921, 5.545, 0.0], [-3.921, 5.545, 0.0], [1.974, -0.103, 36.946]], "species": ["Ti", "Ti", "Ti", "Ti", "Al", "Al", "Al", "Al", "Ti", "Ti", "Ti", "Ti", "Si", "Si", "Ge", "Ge", "Ti", "Si", "Si", "Ge", "Ge", "Ge", "Ge", "Si", "Si", "Si", "Si", "Ge", "Ge", "Si", "Si", "Ge", "Ge", "Si", "Si", "Ge", "Ge", "Si", "Si", "Ge", "Ge", "Si", "Si", "Ge", "Ge", "Si", "Si", "Ge", "Ge", "Si", "Si", "Ge", "Ge", "Ge", "Ge", "Si", "Si", "Si", "Si", "Ge", "Ge", "Ge", "Ge", "Ti", "Ti", "Ti", "Ti", "Al", "Al", "Al", "Al", "Ti", "Ti", "Ti", "Ti", "Al", "Al", "Al", "Al", "Ti", "Ti", "Ti", "Ti", "Al", "Al", "Al", "Al"], "cartesian_positions_angstrom": [[-0.016, 8.342, -16.107], [-0.015, 2.797, -16.107], [-0.016, 0.021, -15.991], [-0.016, 5.564, -15.986], [1.945, 6.935, -14.664], [-1.979, 6.934, -14.663], [-1.972, 4.204, -14.639], [1.938, 4.205, -14.638], [-0.017, 8.319, -13.319], [-0.015, 2.798, -13.279], [-0.014, 0.02, -12.932], [-0.018, 5.572, -12.824], [1.984, 7.159, -12.016], [-2.016, 7.161, -12.012], [-1.954, 4.09, -11.916], [1.922, 4.093, -11.908], [-0.016, 8.387, -10.647], [0.007, -0.073, -10.022], [0.011, 5.443, -9.996], [1.97, 6.794, -9.555], [-1.954, 6.786, -9.552], [0.004, 9.689, -7.91], [0.005, 4.164, -7.923], [-1.946, 2.798, -7.78], [1.953, 2.796, -7.78], [-3.919, 5.534, -5.92], [0.003, 5.526, -5.919], [-1.952, 6.918, -5.86], [1.961, 6.919, -5.86], [-1.96, 8.317, -3.921], [-1.96, 2.772, -3.921], [0.0, 9.703, -3.921], [0.0, 4.158, -3.921], [0.0, 0.0, -1.96], [0.0, 5.545, -1.96], [-1.96, 6.931, -1.96], [1.96, 6.931, -1.96], [-1.96, 8.317, 0.0], [-1.96, 2.772, 0.0], [0.0, 9.703, 0.0], [0.0, 4.158, 0.0], [-3.921, 5.545, 1.96], [0.0, 5.545, 1.96], [-1.96, 6.931, 1.96], [1.96, 6.931, 1.96], [1.96, 2.772, 3.921], [-1.96, 2.772, 3.921], [0.0, 9.703, 3.921], [0.0, 4.158, 3.921], [-3.924, 5.544, 5.875], [-0.004, 5.544, 5.875], [-1.962, 6.934, 5.899], [1.958, 6.934, 5.899], [-0.003, 9.711, 7.832], [-0.003, 4.166, 7.832], [-1.965, 8.323, 7.879], [1.956, 8.323, 7.879], [-0.005, 0.098, 9.735], [-0.005, 5.643, 9.735], [1.956, 7.094, 9.941], [-1.964, 7.094, 9.941], [-0.006, 9.357, 11.217], [-0.006, 3.812, 11.217], [-1.966, 5.455, 12.071], [1.954, 5.455, 12.07], [-1.963, 8.184, 12.346], [1.958, 8.184, 12.347], [-0.005, 1.27, 13.708], [-0.005, 6.814, 13.708], [-0.004, 4.09, 13.783], [-0.004, 9.635, 13.783], [1.957, 5.47, 15.125], [-1.964, 5.47, 15.125], [1.958, 8.234, 15.193], [-1.963, 8.234, 15.192], [-0.003, 4.093, 16.6], [-0.004, 6.841, 16.584], [-0.004, 9.637, 16.6], [-0.004, 1.297, 16.584], [1.957, 5.469, 18.032], [1.958, 8.237, 18.018], [-1.963, 5.468, 18.032], [-1.963, 8.236, 18.017], [-0.002, 4.094, 19.459], [-0.002, 6.838, 19.458], [-0.004, 9.639, 19.458], [-0.005, 1.294, 19.458]]}, "structure_relaxed_in_r2scan": {"lattice_angstrom": [[3.921, 5.545, 0.0], [-3.921, 5.545, 0.0], [1.965, -0.104, 36.969]], "species": ["Ti", "Ti", "Ti", "Ti", "Al", "Al", "Al", "Al", "Ti", "Ti", "Ti", "Ti", "Si", "Si", "Ge", "Ge", "Ti", "Si", "Si", "Ge", "Ge", "Ge", "Ge", "Si", "Si", "Si", "Si", "Ge", "Ge", "Si", "Si", "Ge", "Ge", "Si", "Si", "Ge", "Ge", "Si", "Si", "Ge", "Ge", "Si", "Si", "Ge", "Ge", "Si", "Si", "Ge", "Ge", "Si", "Si", "Ge", "Ge", "Ge", "Ge", "Si", "Si", "Si", "Si", "Ge", "Ge", "Ge", "Ge", "Ti", "Ti", "Ti", "Ti", "Al", "Al", "Al", "Al", "Ti", "Ti", "Ti", "Ti", "Al", "Al", "Al", "Al", "Ti", "Ti", "Ti", "Ti", "Al", "Al", "Al", "Al"], "cartesian_positions_angstrom": [[-0.012, 8.368, -16.116], [-0.012, 2.827, -16.132], [-0.013, 0.051, -15.993], [-0.012, 5.593, -15.98], [1.948, 6.947, -14.638], [-1.973, 6.946, -14.638], [-1.974, 4.24, -14.612], [1.949, 4.239, -14.611], [-0.013, 8.32, -13.291], [-0.011, 2.805, -13.286], [-0.014, 0.036, -12.876], [-0.011, 5.596, -12.741], [2.014, 7.163, -12.008], [-2.038, 7.161, -12.008], [-1.953, 4.089, -11.908], [1.928, 4.087, -11.903], [-0.011, 8.216, -10.629], [-0.006, -0.17, -9.926], [-0.004, 5.485, -10.005], [2.005, 6.791, -9.537], [-2.015, 6.787, -9.535], [-0.002, 9.653, -7.831], [-0.002, 4.207, -7.924], [-1.924, 2.796, -7.764], [1.919, 2.796, -7.765], [-3.922, 5.539, -5.89], [-0.001, 5.542, -5.914], [-1.965, 6.923, -5.853], [1.962, 6.923, -5.853], [-1.96, 8.317, -3.921], [-1.96, 2.772, -3.921], [0.0, 9.703, -3.921], [0.0, 4.158, -3.921], [0.0, 0.0, -1.96], [0.0, 5.545, -1.96], [-1.96, 6.931, -1.96], [1.96, 6.931, -1.96], [-1.96, 8.317, 0.0], [-1.96, 2.772, 0.0], [0.0, 9.703, 0.0], [0.0, 4.158, 0.0], [-3.921, 5.545, 1.96], [0.0, 5.545, 1.96], [-1.96, 6.931, 1.96], [1.96, 6.931, 1.96], [1.96, 2.772, 3.921], [-1.96, 2.772, 3.921], [0.0, 9.703, 3.921], [0.0, 4.158, 3.921], [-3.923, 5.549, 5.86], [-0.002, 5.549, 5.86], [-1.962, 6.935, 5.888], [1.958, 6.936, 5.888], [-0.004, 9.716, 7.817], [-0.004, 4.172, 7.817], [-1.964, 8.324, 7.851], [1.956, 8.325, 7.85], [-0.006, 0.12, 9.706], [-0.006, 5.664, 9.706], [1.954, 7.11, 9.925], [-1.966, 7.109, 9.925], [-0.005, 9.365, 11.17], [-0.006, 3.821, 11.17], [-1.966, 5.449, 12.038], [1.954, 5.447, 12.032], [-1.966, 8.197, 12.308], [1.954, 8.196, 12.309], [-0.006, 1.264, 13.685], [-0.006, 6.809, 13.685], [-0.007, 4.094, 13.752], [-0.005, 9.638, 13.753], [1.954, 5.463, 15.119], [-1.967, 5.465, 15.118], [1.954, 8.224, 15.181], [-1.967, 8.226, 15.183], [-0.008, 4.097, 16.607], [-0.007, 6.837, 16.593], [-0.005, 9.641, 16.607], [-0.006, 1.292, 16.593], [1.954, 5.48, 18.049], [1.953, 8.244, 18.029], [-1.967, 5.479, 18.052], [-1.967, 8.243, 18.033], [-0.006, 4.12, 19.47], [-0.006, 6.846, 19.472], [-0.008, 9.664, 19.47], [-0.008, 1.301, 19.472]]}}], "notes_on_the_results": {"notes": ["the search could add or remove atoms at the chemical potentials given, as if from a reservoir, and the interface energy includes what that gained; had the two crystals been their only source, with pure elements left over, the same cells would give 0.79 J/m², or less if those elements reacted in turn"]}, "run_times": ["structure search with the learned potential PET-MAD, 6 runs (87 to 232 atoms): 456 to 844 s each on 16 vCPUs (AMD EPYC, Intel Xeon).", "r²SCAN relaxation in our DFT code, 2 runs (87 to 144 atoms): 85 to 199 s each on 16 vCPUs (AMD EPYC, Intel Xeon).", "r²SCAN single point in our DFT code (144 atoms): 700 s on 16 vCPUs (AMD EPYC).", "r²SCAN relaxation in our DFT code (232 atoms): 182 s on 60 vCPUs (AMD EPYC).", "r²SCAN single point in our DFT code (232 atoms): 171 s on 60 vCPUs (AMD EPYC).", "r²SCAN single point in our DFT code (87 atoms): 53 s on 16 vCPUs (AMD EPYC)."]}